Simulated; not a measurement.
{"formula": "Sr2AuAl6Si4", "space_group": "R-3m", "property": "optical response and colour of a metal", "method": {"name": "r²SCAN", "program": "dft", "known_error": "In our tests on 21 metals, its reflectance near 633 nm missed the measured one by 4 percentage points in the median, but by 19 to 28 in copper, TiN and AuAl₂, and in an earlier test by 38 in VN."}, "notes": ["The spectrum is that of independent particles, without local fields or spin–orbit coupling. The free electrons' damping isn't calculated, but taken as 0.1 eV. The transitions between bands are smeared by 0.1 eV, and their lifetimes, which would smooth peaks and dips, are left out.", "A reflectance is a flat surface's at normal incidence, and the colour is that of its mirror reflection in daylight. They and ε are means over polarisations. The film is free-standing and has that mean ε, and the sunlight is AM1.5G. The sphere is far smaller than the wavelength, and a value for a range is a mean over photon energy.", "The lowest plasmon is taken as the first energy at which ε₁ rises through zero with an ε₂ under 2, or under 5 if that zero is sharp. The strongest peak of energy loss can lie far higher. Over 8 eV ε₁ often grazes zero, so the plasmon can be many eV wide, and another zero could have counted. Its energy hasn't been tested against measurement."], "values": {"unscreened_plasma_energy_of_free_electrons_eV": 2.38, "least_unscreened_plasma_energy_over_polarisations_eV": 1.68, "polarisation_of_plasmon_and_onset": "across c", "lowest_plasmon_eV": 13.97, "interband_onset_eV": null, "reflectance_percent": {"450 nm": 47, "550 nm": 43, "633 nm": 40, "650 nm": 40}, "permittivity_at_633_nm": {"ε1": 14, "ε2": 10}, "interband_ε2": {"0.5 eV": 8.0, "0.75 eV": 11, "1 eV": 7.8, "1.25 eV": 9.0, "1.5 eV": 10, "2 eV": 11, "3 eV": 23, "5 eV": 8.6}, "colour_CIELAB": {"L*": 72, "a*": -1, "b*": -5, "C*": 5}, "sunlight_absorbed_by_an_opaque_piece_percent": 58, "daylight_through_a_10_nm_film_percent": 29, "width_of_hyperbolic_range_eV": 0.0, "absorption_of_a_small_sphere_in_water_um2_per_um3": {"400 to 700 nm": 7.7, "700 to 1350 nm": 4.0}, "mean_interband_ε2_from_800_to_2500_nm": 9.6}, "structure": {"cell": {"a": 4.187, "c": 55.436}, "sites": [["Sr", "6c", 0, 0, 0.4327], ["Au", "3a", 0, 0, 0], ["Al", "6c", 0, 0, 0.0475], ["Al", "6c", 0, 0, 0.1835], ["Al", "6c", 0, 0, 0.317], ["Si", "6c", 0, 0, 0.1368], ["Si", "6c", 0, 0, 0.2713]], "relaxed_in": "r²SCAN", "starting_structure": "a guess, made by putting other elements into another crystal's structure, and relaxing or resizing it with learned potentials"}, "ground_state": {"method": "r²SCAN", "program": "dft", "energy_above_hull_meV_per_atom": 0, "magnetic_order": "none"}, "notes_on_the_results": {"notes": ["The free electrons' plasma energy is 2.38 eV (2.7 across c and 1.7 along c). The plasmon is given for light polarised across c, where the crystal conducts best. That polarisation's ε₁ first rises through zero at 0.53 eV, but with an ε₂ of 17 that is too damped to count as a plasmon. The lowest zero that is sharp, or has little loss, is the plasmon at 13.97 eV.", "Up to 8 eV, the mean ε₂ of the transitions between bands has local peaks of 23 at 3.0 eV and 22 at 4.0 eV. For light polarised across c, the ε₂ of the transitions between bands is already over 1 at 0.3 eV, the lowest energy that is looked at, so no onset is given. A clear window, in which it stays under 1 just above the plasmon, is looked for only where the plasmon lies under 5 eV.", "At 633 nm, depending on the polarisation, it reflects 39% across c and 41% along c, a contrast of 2 points.", "Between 0.5 and 5 eV, a small sphere of it in water absorbs with its most prominent peak at 0.86 eV, where its cross-section for each volume is 5.1 μm² per μm³ and ε is 1.7 + 10i for the polarisation that absorbs most. By 5 eV that cross-section has risen further, to 44. The sphere's plasmon needs ε₁ near −3.5 and a small ε₂.", "From 3.88 eV to 4.14 eV, ε₁ is negative for one polarisation and positive for another, and that is the widest of several such stretches. But to count as hyperbolic it has to be larger in size than ε₂ in both, and no such range is 0.05 eV wide. Within that stretch it comes nearest at 3.99 eV, where ε is −3.1 + 23i across c and 3.0 + 21i along c."]}, "run_times": {"this_property": ["r²SCAN single point with independent-particle optics (13 atoms, 256 k-points, 90 empty bands, k·p interpolation between the k-points): 16 min on 4 vCPUs (AMD EPYC)."]}}